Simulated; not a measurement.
{"formula": "CsNa3Hg", "space_group": "P2_1/m", "property": "optical response and colour of a metal", "method": {"name": "r²SCAN", "program": "dft", "known_error": "In our tests on 21 metals, its reflectance near 633 nm missed the measured one by 4 percentage points in the median, but by 19 to 28 in copper, TiN and AuAl₂, and in an earlier test by 38 in VN."}, "notes": ["The spectrum is that of independent particles, without local fields or spin–orbit coupling. The free electrons' damping isn't calculated, but taken as 0.1 eV. The transitions between bands are smeared by 0.1 eV, and their lifetimes, which would smooth peaks and dips, are left out.", "A reflectance is a flat surface's at normal incidence, and the colour is that of its mirror reflection in daylight. They and ε are means over polarisations. The film is free-standing and has that mean ε, and the sunlight is AM1.5G. The sphere is far smaller than the wavelength, and a value for a range is a mean over photon energy.", "The lowest plasmon is taken as the first energy at which ε₁ rises through zero with an ε₂ under 2, or under 5 if that zero is sharp. The strongest peak of energy loss can lie far higher."], "structure": {"cell": {"a": 9.224, "b": 5.035, "c": 9.618, "beta": 105.95}, "sites": [["Cs", "2e", 0.1829, 0.25, 0.1759], ["Na", "2e", 0.1301, 0.25, 0.6351], ["Na", "2e", 0.625, 0.25, 0.099], ["Na", "2e", 0.6231, 0.25, 0.466], ["Hg", "2e", 0.487, 0.25, 0.7475]], "relaxed_in": "r²SCAN", "starting_structure": "a calculated one from the Alexandria database"}, "values": {"unscreened_plasma_energy_of_free_electrons_eV": 2.58, "least_unscreened_plasma_energy_over_polarisations_eV": 1.97, "polarisation_of_plasmon_and_onset": "in the direction in which the crystal conducts best", "lowest_plasmon_eV": 4.46, "interband_onset_eV": null, "width_of_clear_window_above_plasmon_eV": 8.32, "reflectance_percent": {"450 nm": 74, "550 nm": 73, "633 nm": 71, "650 nm": 71}, "permittivity_at_633_nm": {"ε1": -8.2, "ε2": 5.5}, "interband_ε2": {"0.5 eV": 35, "0.75 eV": 38, "1 eV": 24, "1.25 eV": 17, "1.5 eV": 12, "2 eV": 5.0, "3 eV": 0.92, "5 eV": 0.99}, "plasmonic_quality_−ε1/ε2_at_633_nm": 1.5, "colour_CIELAB": {"L*": 89, "a*": -1, "b*": -1, "C*": 1}, "sunlight_absorbed_by_an_opaque_piece_percent": 30, "daylight_through_a_10_nm_film_percent": 63, "width_of_hyperbolic_range_eV": 0.0, "absorption_of_a_small_sphere_in_water_um2_per_um3": {"400 to 700 nm": 100, "700 to 1350 nm": 8.0}, "mean_interband_ε2_from_800_to_2500_nm": 25}, "ground_state": {"method": "r²SCAN", "program": "dft", "energy_above_hull_meV_per_atom": 10, "magnetic_order": "none"}, "notes_on_the_results": {"notes": ["The free electrons' plasma energy is 2.58 eV (2.9 at 5° from c, 2.7 along b and 2.0 nearly perpendicular to the bc plane). The plasmon is given for light polarised in the direction in which the crystal conducts best. With the transitions between bands, the lowest plasmon lies at 4.46 eV, where that polarisation's ε₁ rises through zero and ε₂, with the free electrons' part, is 0.47.", "Up to 8 eV, the mean ε₂ of the transitions between bands has a local peak of 1.4 at 5.6 eV. For light polarised in the direction in which the crystal conducts best, the ε₂ of the transitions between bands is already over 1 at 0.3 eV, the lowest energy that is looked at, so no onset is given. But it falls under 1 higher up. Counting only energies below 5 eV, it stays there longest from 2.87 eV, and that stretch ends at 12.78 eV. It stays under 1 from the plasmon up to 12.78 eV, which is a clear window of 8.32 eV.", "At 633 nm, depending on the polarisation, the reflectance runs from 66 to 75%, a contrast of 8 points by the unrounded values.", "Between 0.5 and 5 eV, a small sphere of it in water absorbs with its most prominent peak at 2.83 eV, where its cross-section for each volume is 226 μm² per μm³ and ε is −3.1 + 1.1i for the polarisation that absorbs most. The sphere's plasmon needs ε₁ near −3.5 and a small ε₂.", "From 0.31 eV to 0.82 eV, ε₁ is negative for one polarisation and positive for another, and that is the widest of several such stretches. But to count as hyperbolic it has to be larger in size than ε₂ in both, and no such range is 0.05 eV wide. Within that stretch it comes nearest at 0.60 eV, where ε is −20 + 36i along b and 18 + 37i nearly perpendicular to the bc plane."]}, "run_times": {"this_property": ["r²SCAN single point with independent-particle optics (10 atoms, 144 k-points, 72-point k-mesh for the optics, 170 bands, k·p interpolation between the k-points): 39 s on 16 vCPUs (Intel Xeon)."]}}